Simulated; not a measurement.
{"formula": "Rb3Tl3SnO8", "space_group": "R-3m", "property": "effective masses", "method": {"name": "r²SCAN without spin–orbit coupling or phonons, as the bare bands' conductivity masses, averaged over each edge's carriers at 300 K", "program": "The DFT code and BoltzTraP2 26.3.1", "known_error": "In our tests against HSE06 with spin–orbit coupling, r²SCAN's mean masses were 8% off for the electrons of 12 semiconductors and 13% off for the holes of nine, which were mostly too light."}, "notes": ["A carrier's mass is the harmonic mean over directions.", "The distance to the next band is the least at one k-point, among the states within 0.1 eV of the edge.", "Coordinates of k are in the reciprocal axes of the conventional cell.", "The remaining notes are on the crystal's structure and ground state.", "The gap of an oxide of Zn, Cd, In or tetravalent Sn in r²SCAN is often half the real one."], "values": {"electron_mass_mₑ": 0.34, "electron_masses_by_direction_mₑ": {"in the ab plane": 0.3, "along c": 0.45}, "electron_density_of_states_mass_mₑ": 0.34, "effective_density_of_conduction_states_at_300_K_per_cm3": 4.9e+18, "conduction_bottom_at": "Γ", "distance_to_the_next_conduction_band_eV": 2.29, "hole_mass_mₑ": 2.2, "hole_masses_by_direction_mₑ": {"in the ab plane": 1.7, "along c": 5.2}, "hole_density_of_states_mass_mₑ": 2.4, "effective_density_of_valence_states_at_300_K_per_cm3": 9.1e+19, "valence_top_at": "zone-boundary point k = (0, 0, 1.5)", "distance_to_the_next_valence_band_eV": 0.03}, "structure": {"cell": {"a": 6.771, "c": 19.7}, "sites": [["Rb", "9d", 0.5, 0, 0.5], ["Tl", "9e", 0.5, 0, 0], ["Sn", "3a", 0, 0, 0], ["O", "6c", 0, 0, 0.2743], ["O", "18h", 0.1525, 0.8475, 0.0572]], "relaxed_in": "r²SCAN", "starting_structure": "a calculated one from the Alexandria database"}, "ground_state": {"method": "r²SCAN", "program": "dft", "energy_above_hull_meV_per_atom": 2, "magnetic_order": "none"}, "run_times": {"this_property": ["r²SCAN single point with band energies, 2 runs (15 atoms, 50 k-points): 21 s (bands at 22 k-points) and 22 s (bands at 32 k-points) on 4 vCPUs (Intel Xeon).", "r²SCAN single point with band energies, 4 runs (15 atoms, 50 k-points): from 6 s (bands at 139 k-points) to 23 s (bands at 320 k-points) on 16 vCPUs, summing to 60 s.", "BoltzTraP2, band interpolation and Boltzmann transport (15 atoms, 7 bands, 248 irreducible k-points): 10 s on 4 vCPUs (Intel Xeon).", "Together these used 20 vCPU-minutes."]}}